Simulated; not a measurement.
{"material": "amorphous SiO₂/largely crystalline HfO₂ with an oxide layer of 75% Nb and 25% Sc", "family": "dipole layers between amorphous silica and largely crystalline hafnia", "design": {"dopant": "Sc", "codopant": "Nb", "share": 75}, "added_cations_1e14_per_cm2": {"Nb": 5.44, "Sc": 1.81}, "method": "Learned potentials made this structure. NEP89 quenched the two films, and PET-MAD relaxed them, and then, with every mass set to 25 u, melted the middle of the stack at 5000 K, held it at 3200 K for 4.5 ps, cooled it to 1400 K in 9 ps and then to 100 K, and relaxed it. r²SCAN at 500 eV (PAW, Γ point, dipole correction) then relaxed it for up to 12 steps, towards 0.12 eV/Å. Atoms tagged 0 stayed where the potentials put them, and those tagged 2 moved as one body. The undoped stacks' and crystalline oxides' values were calculated beforehand in the DFT code, with the same PAW files. A threshold shift is the vacuum step of a blank, which is the same stack with a layer of HfO₂, less this stack's.", "check_against_measurements": "This method missed its check: for six elements, differences between mean shifts were 0.32 V off, where 0.25 was allowed and predicting no change gives 0.44. That supports a large change's direction, and not its size. The other quantities are unchecked. No measured shift was compared for Nb. Measured with Sc alone, in other stacks: −0.05 V for a whole film of its oxide, with fixed charge taken out (Adachi et al., ECS Transactions 11(4), 157, 2007).", "limits": "There is no silicon channel, gate metal or fixed charge, and the layer was put at the interface by hand. The potentials have no explicit long-range electrostatics. PET-MAD's energies favour large dipoles more than r²SCAN's do, so it probably exaggerates differences between layers. The slab's free faces can set its gap. The melt's height is fixed by an assumed volume for each oxide, which the added thickness mostly repeats.", "note": "This is one small glass. Its step scatters from glass to glass by 0.6 to 1.2 V, depending on the layer, so only the mean of many is a prediction. A state's shares are as the DFT code divides it among the atoms, and another division would give other shares.", "zero_of_the_shifts": "The blank only adds HfO₂ to HfO₂, which should shift nothing, yet its vacuum step lies 0.26 ± 0.05 V from that of the stack with no layer, for an unknown cause. So the zero of these shifts is unsure by about that much, and those from the blank were mostly more negative than the measured ones. This layer's mean shift is negative from the blank and positive from the stack with no layer, so the calculation doesn't show which way it moves a threshold.", "threshold_shift_of_all_cells_V": {"mean": -0.205, "standard_error": 0.066, "cells": 126, "mean_from_the_stack_with_no_layer": 0.056}, "r2SCAN": {"vacuum_step_hafnia_less_silica_eV": -0.715, "slab_gap_eV": 2.849, "highest_filled_state_shares": {"Si": 0.0, "O": 0.95, "Hf": 0.05, "Nb": 0.0, "Sc": 0.0}, "lowest_empty_state_shares": {"Si": 0.01, "O": 0.32, "Hf": 0.01, "Nb": 0.65, "Sc": 0.01}, "threshold_shift_V": -0.793, "largest_force_left_eV_per_angstrom": 0.355, "dopants": {"Nb": {"effective_coordination_number": 4.55, "oxygen_bond_angstrom": 1.919, "share_of_its_oxygens_on_Si": 0.3, "share_of_its_oxygens_on_Hf": 0.48}, "Sc": {"effective_coordination_number": 4.41, "oxygen_bond_angstrom": 2.05, "share_of_its_oxygens_on_Si": 0.22, "share_of_its_oxygens_on_Hf": 0.56}}, "Si_O_Si_bridges": 43, "oxygens_on_one_Si": 10, "O_O_bonds": 0}, "structure_from_the_learned_potentials": {"cell_angstrom": [10.5, 10.5, 30.0], "elements": "Si O O O O O O Si O Si O O Si O Si Si O O O O O O O Si O Si Si Si O Si O O Si O Si O O O Si Si O O O O O O Si Si O O O O O O Si Si O O O O O Si Si O O O O Si O Si O Si O Hf Hf O Hf Hf Hf O O Hf Hf O O Hf Hf O Hf O O O O O O O Hf O Hf Hf O O O Hf O O O O O O Hf O O Hf O O O Hf O O O Hf O O O Hf O Hf O O O O O O O Hf Hf O Hf Hf O O O O O O O Nb Sc O O Nb Nb O O O O Sc O O Nb Nb O Nb O O O O O O", "tags": "00010101010100010110011010101001110000010110100111100011001011001011111012222121222122121121212221111221221122111111122222211221112121211221211111111111111111111111111111", "positions_angstrom": [[4.192, 7.309, 6.514], [10.113, 2.678, 7.19], [5.676, 0.878, 5.392], [4.0, 4.54, 12.314], [7.445, 2.252, 6.897], [5.567, 10.154, 12.667], [2.158, 2.069, 6.668], [6.157, 9.569, 11.256], [2.629, 6.923, 6.286], [1.23, 1.229, 12.765], [1.363, 6.406, 8.614], [2.436, 6.412, 11.065], [7.486, 5.762, 8.848], [6.693, 7.176, 8.735], [5.198, 10.013, 6.211], [8.389, 0.304, 9.994], [8.448, 8.192, 6.647], [7.789, 5.118, 10.223], [8.945, 4.041, 12.168], [10.499, 6.681, 6.247], [5.989, 3.708, 5.524], [3.903, 2.697, 10.582], [9.367, 6.071, 13.692], [3.377, 1.341, 7.464], [0.961, 4.699, 13.224], [1.363, 6.176, 6.987], [0.052, 9.31, 11.619], [5.959, 2.256, 6.274], [6.915, 0.391, 10.684], [1.162, 3.162, 7.35], [6.44, 9.789, 7.232], [7.58, 1.216, 13.593], [1.083, 6.734, 10.219], [9.604, 10.469, 10.986], [8.837, 1.728, 7.495], [5.156, 6.067, 6.154], [8.263, 9.516, 9.05], [6.666, 4.734, 7.894], [5.213, 7.354, 9.352], [8.986, 1.784, 14.27], [4.788, 8.552, 5.608], [4.943, 2.176, 13.157], [4.869, 6.129, 10.354], [4.737, 2.256, 7.374], [6.326, 3.479, 11.542], [1.644, 3.34, 8.906], [6.424, 5.077, 6.3], [5.981, 0.929, 13.615], [5.473, 0.818, 15.155], [2.289, 1.518, 13.935], [10.218, 1.661, 13.228], [8.926, 6.031, 8.165], [8.643, 1.626, 9.102], [3.774, 10.405, 6.88], [4.763, 3.187, 11.857], [7.489, 4.569, 11.672], [4.245, 7.67, 8.111], [7.83, 5.786, 5.799], [5.161, 8.754, 10.271], [1.404, 4.589, 6.663], [8.751, 3.275, 14.791], [10.108, 5.144, 12.484], [8.938, 6.659, 6.654], [8.978, 0.225, 6.882], [0.657, 8.292, 10.484], [2.813, 1.052, 8.961], [10.439, 5.886, 11.066], [2.418, 2.283, 9.974], [1.526, 1.956, 11.288], [3.874, 6.016, 11.651], [7.076, 5.904, 12.506], [8.029, 9.513, 7.44], [6.253, 9.517, 18.947], [9.548, 1.47, 24.181], [4.3, 9.303, 23.08], [0.801, 7.864, 24.605], [6.049, 1.468, 24.182], [0.636, 2.969, 19.18], [9.548, 6.719, 24.18], [4.51, 9.393, 20.872], [2.55, 8.187, 22.788], [7.798, 9.306, 23.084], [2.549, 6.716, 24.177], [4.324, 4.281, 21.007], [0.796, 5.424, 24.547], [0.799, 4.053, 23.079], [9.562, 5.761, 20.415], [7.794, 5.426, 24.554], [0.712, 8.377, 19.181], [0.484, 9.401, 20.829], [7.8, 2.618, 24.608], [7.715, 6.791, 20.208], [6.049, 2.939, 22.792], [2.591, 7.919, 18.468], [7.8, 7.867, 24.608], [4.298, 7.864, 24.606], [7.798, 4.056, 23.082], [6.437, 1.683, 17.99], [8.554, 5.047, 15.686], [6.084, 0.301, 20.557], [3.867, 1.571, 17.084], [2.549, 2.936, 22.787], [4.297, 2.615, 24.606], [4.474, 8.33, 19.206], [7.794, 0.177, 24.556], [9.537, 0.217, 22.597], [7.921, 6.745, 16.863], [9.68, 7.167, 18.808], [0.801, 2.615, 24.605], [2.544, 0.212, 22.595], [2.597, 5.322, 20.537], [0.035, 5.01, 16.2], [4.17, 6.682, 20.371], [4.325, 2.838, 18.547], [0.502, 1.589, 20.459], [6.893, 8.139, 14.312], [1.077, 1.796, 17.424], [0.8, 9.303, 23.08], [9.548, 8.191, 22.792], [6.044, 0.216, 22.596], [0.796, 0.174, 24.549], [4.299, 4.054, 23.079], [2.546, 5.462, 22.595], [7.838, 9.585, 21.015], [7.254, 9.578, 16.717], [6.049, 6.716, 24.181], [6.043, 5.465, 22.594], [5.997, 5.611, 20.488], [0.793, 4.265, 20.924], [9.548, 4.265, 19.048], [4.299, 0.173, 24.552], [0.985, 9.507, 17.123], [6.05, 8.189, 22.793], [2.548, 3.854, 18.977], [9.537, 5.466, 22.595], [7.77, 3.116, 19.068], [9.412, 0.342, 20.487], [9.549, 2.94, 22.792], [2.549, 1.467, 24.179], [7.829, 7.98, 18.392], [4.299, 5.422, 24.551], [9.318, 1.77, 18.463], [7.748, 4.32, 20.867], [1.017, 6.694, 20.361], [4.694, 1.587, 19.98], [1.203, 10.118, 12.414], [6.543, 5.469, 15.157], [1.44, 5.236, 15.038], [3.629, 2.222, 15.238], [4.79, 4.014, 16.774], [9.407, 0.825, 15.564], [10.272, 0.543, 17.213], [5.956, 5.39, 16.985], [7.603, 4.166, 17.177], [4.564, 6.763, 16.208], [5.932, 4.244, 18.974], [7.292, 8.445, 11.596], [2.705, 8.508, 16.489], [3.997, 8.904, 14.821], [1.982, 6.964, 15.333], [8.042, 7.499, 13.022], [5.036, 7.497, 14.573], [7.706, 1.617, 20.46], [5.842, 0.135, 17.071], [9.659, 8.48, 12.71], [4.331, 9.435, 17.381], [4.321, 6.954, 12.896], [5.879, 6.868, 18.495], [2.716, 4.022, 15.364], [9.47, 9.727, 18.649]]}, "structure_after_r2SCAN": {"cell_angstrom": [10.5, 10.5, 30.0], "elements": "Si O O O O O O Si O Si O O Si O Si Si O O O O O O O Si O Si Si Si O Si O O Si O Si O O O Si Si O O O O O O Si Si O O O O O O Si Si O O O O O Si Si O O O O Si O Si O Si O Hf Hf O Hf Hf Hf O O Hf Hf O O Hf Hf O Hf O O O O O O O Hf O Hf Hf O O O Hf O O O O O O Hf O O Hf O O O Hf O O O Hf O O O Hf O Hf O O O O O O O Hf Hf O Hf Hf O O O O O O O Nb Sc O O Nb Nb O O O O Sc O O Nb Nb O Nb O O O O O O", "tags": "00010101010100010110011010101001110000010110100111100011001011001011111012222121222122121121212221111221221122111111122222211221112121211221211111111111111111111111111111", "positions_angstrom": [[4.192, 7.309, 6.514], [10.113, 2.678, 7.19], [5.676, 0.878, 5.392], [4.001, 4.559, 12.31], [7.445, 2.252, 6.897], [5.465, 10.102, 12.628], [2.158, 2.069, 6.668], [6.148, 9.522, 11.273], [2.629, 6.923, 6.286], [1.14, 1.154, 12.661], [1.363, 6.406, 8.614], [2.441, 6.456, 11.104], [7.486, 5.762, 8.848], [6.693, 7.176, 8.735], [5.198, 10.013, 6.211], [8.384, 0.298, 10.0], [8.448, 8.192, 6.647], [7.786, 5.174, 10.241], [8.9, 3.852, 12.022], [10.499, 6.681, 6.247], [5.989, 3.708, 5.524], [3.822, 2.752, 10.537], [9.482, 5.914, 13.474], [3.377, 1.341, 7.464], [0.901, 4.34, 13.069], [1.363, 6.176, 6.987], [0.037, 9.244, 11.585], [5.959, 2.256, 6.274], [6.926, 0.346, 10.713], [1.162, 3.162, 7.35], [6.44, 9.789, 7.232], [7.402, 1.204, 13.541], [1.095, 6.674, 10.211], [9.606, 10.415, 10.954], [8.837, 1.728, 7.495], [5.156, 6.067, 6.154], [8.263, 9.516, 9.05], [6.666, 4.734, 7.894], [5.213, 7.354, 9.352], [8.885, 1.572, 14.167], [4.788, 8.552, 5.608], [4.851, 2.161, 13.037], [4.859, 6.139, 10.359], [4.737, 2.256, 7.374], [6.264, 3.435, 11.395], [1.644, 3.34, 8.906], [6.424, 5.077, 6.3], [5.806, 0.904, 13.556], [5.174, 0.792, 15.04], [2.183, 1.475, 13.812], [10.098, 1.488, 13.104], [8.926, 6.031, 8.165], [8.643, 1.626, 9.102], [3.774, 10.405, 6.88], [4.712, 3.2, 11.795], [7.454, 4.469, 11.617], [4.245, 7.67, 8.111], [7.83, 5.786, 5.799], [5.162, 8.754, 10.246], [1.404, 4.589, 6.663], [8.8, 3.055, 14.789], [10.117, 4.908, 12.302], [8.938, 6.659, 6.654], [8.978, 0.225, 6.882], [0.572, 8.197, 10.452], [2.813, 1.052, 8.961], [10.5, 5.678, 10.918], [2.374, 2.272, 9.956], [1.431, 1.907, 11.207], [3.885, 6.046, 11.679], [7.086, 5.74, 12.55], [8.029, 9.513, 7.44], [5.836, 8.771, 18.692], [9.122, 0.542, 23.96], [3.874, 8.375, 22.859], [0.376, 6.936, 24.384], [5.623, 0.54, 23.961], [0.227, 2.171, 18.941], [9.122, 5.791, 23.959], [4.104, 8.56, 20.674], [2.124, 7.258, 22.567], [7.372, 8.378, 22.862], [2.124, 5.788, 23.956], [3.924, 3.406, 20.734], [0.37, 4.495, 24.326], [0.373, 3.124, 22.858], [9.213, 4.893, 20.254], [7.368, 4.498, 24.332], [0.284, 7.567, 18.914], [0.088, 8.54, 20.593], [7.374, 1.69, 24.386], [7.321, 5.904, 20.265], [5.624, 2.01, 22.571], [2.178, 7.151, 18.17], [7.374, 6.939, 24.387], [3.872, 6.936, 24.385], [7.372, 3.128, 22.86], [5.89, 1.14, 17.842], [8.232, 4.753, 15.698], [5.643, -0.494, 20.32], [3.41, 1.119, 16.918], [2.123, 2.008, 22.565], [3.871, 1.687, 24.385], [4.018, 7.59, 18.991], [7.368, -0.752, 24.335], [9.111, -0.712, 22.375], [7.382, 6.268, 16.971], [9.219, 6.376, 18.784], [0.376, 1.686, 24.384], [2.119, -0.716, 22.374], [2.161, 4.513, 20.329], [-0.364, 5.22, 16.099], [3.674, 5.878, 20.192], [3.969, 2.158, 18.511], [0.022, 0.78, 20.204], [7.094, 7.73, 14.41], [0.696, 0.926, 17.302], [0.374, 8.374, 22.858], [9.122, 7.262, 22.571], [5.618, -0.713, 22.375], [0.37, -0.755, 24.328], [3.873, 3.125, 22.858], [2.12, 4.534, 22.373], [7.424, 8.615, 20.71], [6.857, 9.482, 16.394], [5.623, 5.788, 23.96], [5.617, 4.537, 22.373], [5.518, 4.823, 20.352], [0.345, 3.421, 20.723], [9.171, 3.494, 18.797], [3.874, -0.755, 24.33], [0.507, 8.746, 16.915], [5.624, 7.261, 22.571], [2.103, 3.094, 18.78], [9.111, 4.538, 22.374], [7.361, 2.345, 18.836], [9.02, -0.509, 20.306], [9.123, 2.012, 22.571], [2.123, 0.538, 23.958], [7.394, 7.293, 18.737], [3.873, 4.494, 24.329], [8.846, 1.055, 18.125], [7.32, 3.403, 20.645], [0.65, 5.86, 20.098], [4.232, 0.786, 19.84], [1.232, 10.045, 12.307], [6.262, 5.171, 15.045], [1.052, 5.057, 14.895], [3.372, 2.138, 15.247], [4.428, 3.544, 16.516], [9.217, 0.396, 15.282], [9.805, -0.188, 16.973], [5.603, 4.864, 16.959], [7.252, 3.648, 16.991], [4.397, 6.34, 16.222], [5.546, 3.592, 18.747], [7.244, 8.369, 11.643], [2.382, 8.063, 16.361], [4.491, 8.652, 15.104], [1.949, 6.659, 14.96], [8.119, 7.35, 12.957], [5.208, 7.054, 14.659], [7.313, 0.729, 20.181], [5.286, -0.354, 16.74], [9.679, 8.437, 12.712], [3.765, 9.011, 17.45], [4.381, 6.959, 12.927], [5.485, 6.155, 18.58], [2.078, 3.759, 15.541], [9.024, 8.949, 18.467]]}, "run_times": ["melt and quench of 2 cells with the learned potential PET-MAD, 64 runs (170 atoms): 2,147 to 6,907 s each on 4 vCPUs (AMD EPYC, Intel Xeon).", "r²SCAN relaxation, 126 runs (170 atoms): 148 to 974 s each on 16 vCPUs (AMD EPYC, Intel Xeon).", "HSE06 single point, 4 runs (170 atoms): 543 to 800 s each on 16 vCPUs (AMD EPYC, Intel Xeon)."]}